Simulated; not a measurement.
{"defect": "interstitial N", "place": "1.0 Å from the electrode's outer plane at interface 1", "stack": "amorphous SiO₂ between Ru(0001) electrodes with 1.1 more O per nm²", "series": ["Interstitial N, in a stack of amorphous SiO₂ between Ru(0001) electrodes with 1.1 more O per nm², by its depth", "Interstitials at interface 1, in a stack of amorphous SiO₂ between Ru(0001) electrodes with 1.1 more O per nm², by the element", "Interstitial N at the interface, for amorphous SiO₂ between electrodes, by the electrode"], "model": "The clean cell has 185 atoms and an area of 95 Å², with sides of 9.8 and 9.8 Å. It repeats the electrode and the oxide with no vacuum, so it's a shorted capacitor with two interfaces, whose outer planes of metal are 21.1 Å apart. The electrode is 5 atomic planes of hcp Ru(0001). It has r²SCAN's lattice. The oxide has 1 O atom beyond its formula for each interface. The learned potential PET-MAD melted the oxide and cooled it over 19 ps to its bulk's density, with springs that kept the electrode whole, the silica fully bonded and the layers from mixing. r²SCAN took the lowest of 2 such stacks, tried 14 local disturbances on it (none of the last round lowered it by over 0.06 eV), and relaxed its atoms and period. A later switch of two bonds lowered it by 0.7 eV, and is included. It is one model, and a real interface has many structures. A barrier comes from a straight line through the oxide's inner potentials, extended towards the metal, though in a glass they can bend. ", "method": "Plane-wave PAW DFT, with waves that fade out about a cutoff of 510 eV and end at 561, a shifted 2×2×1 k-mesh and 0.2 eV of Gaussian smearing, extrapolated to none. The meta-GGA r²SCAN relaxed all the atoms. The screened hybrid HSE06, the meta-GGA LAK and the GGA PBEsol are single points on its structures. Each functional's last run had a search for lower electronic states, and a free spin unless a note says otherwise. A hybrid gives the oxide the widest gap of these, and is the least suited to the metal. The learned potential PET-MAD tried it in 14 voids of this region, and relaxed 25 more starts around the best. r²SCAN relaxed 5 of the resulting forms. Before r²SCAN's lowest form was chosen, another learned potential relaxed 64 distortions of the best so far, and r²SCAN relaxed 3 of the new forms that it gave. The lattice is the clean stack's. Every formation energy includes r²SCAN's step to a 4×4×1 mesh, which is −0.08 eV. The oxide's band edges are its bulk's in the same functional, lined up by the potential at its inner atoms. A glass's lie in the tails of its bands. The cell is neutral, so any charge on the defect comes from the electrodes, whose Fermi level sets it. Every value is for this cell's 10.5 × 10¹³ defects per cm², with no correction to a lone defect. Inside the oxide that density favours smaller charges, lowers a positive defect's levels and raises a negative one's. No value has vibrations or temperature.", "known_errors": "Against 10 measured barriers for electrons, in stacks with stoichiometric interfaces, HSE06 was 1.34 eV off on average (42% of their size), mostly too low. That failed our check, as it did no better between like cases than predicting no change. Against 8 measured barriers for electrons, in stacks with oxidised interfaces, HSE06 was 0.80 eV off on average (25% of their size), mostly too low. That failed our check, as it did no better between like cases than predicting no change. A defect's shift of the barrier had the measured sign in 9 of 9 cases in HSE06, as a median over sites, though 7 of those medians were under 0.1 eV. No formation energy or size of a shift was checked. Where this model's barriers differ from a real gate's, a defect inside the oxide can take another charge there, and its energy differs by about its charge times that. In r²SCAN, doubling the cell's area (at one k-point) lowered the formation energies of charged defects inside the oxide by 0.07 to 0.21 eV in HfO₂ (four cases, averaging 3.5% of their mean size) and by 0.4 to 0.5 eV in SiO₂ (three, 23%). It moved two in amorphous Al₂O₃ by −0.1 and +0.7 eV, the second of which had rebuilt the small cell's glass, and two at an interface by up to 0.06 eV. A harder search, from other random starts, agreed within 0.02 eV in 22 of 23 sampled cases, and lowered one O vacancy in a glass by 1.4 eV (23%). Both used only PET-MAD. Further starts from another learned potential lowered 5 of 50 cases by over 0.1 eV, by a median of 0.4 eV (19%) and up to 4.8, and the method says whether this case had those. No search annealed, so a lower form can still be missed, above all in a glass.", "notes": ["The defect's forces on r²SCAN's structure reach 0.7 eV/Å in HSE06, so a relaxation of its own would lower that energy.", "With a free spin HSE06 makes a false magnet of this electrode (0.32 μB on its average atom), so its values here have no spin."], "conventions": "A formation energy exchanges atoms with N₂ molecules. Edges and peaks count from the Fermi level, and the near atoms' places from the defect, with z rising through the oxide from interface 1 to 2. The barrier runs from the Fermi level to the oxide's conduction edge. The bands' shift fades towards a far electrode because the two are shorted. The barrier's shift follows that of the bands back to the nearer interface, and a positive one raises the electrode's effective work function. A peak is one in the density of Kohn–Sham states on the oxide's atoms near the defect, between −5 and +2.8 eV, and isn't a charge transition level. An orbital of both spins that lay wholly on those atoms would count as two states.", "formation_energy_eV": {"HSE06": -1.41, "LAK": -1.16, "r²SCAN": -1.38, "PBEsol": -1.58}, "electron_barrier_of_the_clean_interface_eV": {"HSE06": 3.34, "LAK": 2.76, "r²SCAN": 3.07, "PBEsol": 2.79}, "shift_of_that_barrier_eV": {"HSE06": 0.09, "LAK": 0.06, "r²SCAN": 0.06, "PBEsol": 0.04}, "agreement_of_the_functionals": {"formation_energy": "the same sign in all, with a spread of 0.42 eV, or 30% of its mean size", "shift_of_the_barrier": "the same sign in all, with a spread of 0.05 eV, or 80% of its mean size"}, "relaxed_structure": {"r²SCAN": {"bonds_angstrom": {"N186": {"Ru62": 1.9, "Ru65": 1.92, "Ru61": 1.93}}, "largest_move_of_a_host_atom_angstrom": {"within 5 Å": 0.11, "beyond": 0.03}, "near_atoms_angstrom": {"N186": [0.0, 0.0, 0.0], "Ru62": [0.38, -1.58, -0.99], "Ru65": [-1.58, 0.47, -0.98], "Ru61": [1.19, 1.16, -0.97], "Ru48": [0.0, 0.01, -3.18], "Ru66": [-2.3, -2.2, -1.05], "Ru73": [3.07, -0.86, -1.05], "Ru64": [-0.78, 3.11, -1.05], "O76": [-1.14, -0.19, 3.41], "O113": [1.31, -1.57, 3.16], "Si85": [0.37, -0.53, 3.98], "Ru59": [2.62, 0.66, -3.05], "Ru47": [0.76, 2.6, -3.07], "Ru60": [1.86, -1.94, -3.08], "Ru52": [-2.61, -0.64, -3.09], "Ru51": [-1.86, 1.95, -3.08], "Ru49": [-0.75, -2.58, -3.09]}}}, "other_minima_without_the_electronic_search": {"r²SCAN": [{"eV_higher": 0.1, "bonded_to": "three Ru"}, {"eV_higher": 0.16, "bonded_to": "three Ru"}, {"eV_higher": 0.2, "bonded_to": "three Ru"}, {"eV_higher": 0.24, "bonded_to": "three Ru"}, {"eV_higher": 0.83, "bonded_to": "three Ru"}]}, "electrons": {"HSE06": {"oxide_edges_nearest_the_defect_in_the_clean_stack_eV": {"valence": -4.13, "conduction": 3.34}, "those_edges_as_the_layer_of_defects_shifts_them_eV": {"valence": -4.06, "conduction": 3.41}, "peaks_that_it_adds_in_that_gap": "none found", "bader_electrons_gained_by_the_electrode": -0.91, "bader_charges": {"N186": -0.92, "Ru62": 0.26, "Ru65": 0.25, "Ru61": 0.24}, "their_changes_from_the_clean_stack": {"Ru62": 0.31, "Ru65": 0.3, "Ru61": 0.3}, "shift_of_the_oxide's_bands_eV_by_distance_from_that_interface": {"5 Å": 0.07, "8 Å": 0.06, "11 Å": 0.05, "14 Å": 0.03, "17 Å": 0.02}}, "LAK": {"oxide_edges_nearest_the_defect_in_the_clean_stack_eV": {"valence": -3.46, "conduction": 2.76}, "those_edges_as_the_layer_of_defects_shifts_them_eV": {"valence": -3.41, "conduction": 2.81}, "peaks_that_it_adds_in_that_gap": "none found", "bader_electrons_gained_by_the_electrode": -0.96, "bader_charges": {"N186": -0.98, "Ru62": 0.27, "Ru65": 0.27, "Ru61": 0.26}, "their_changes_from_the_clean_stack": {"Ru62": 0.33, "Ru65": 0.32, "Ru61": 0.32}, "spin_on_the_near_atoms_muB": 0.0, "shift_of_the_oxide's_bands_eV_by_distance_from_that_interface": {"5 Å": 0.05, "8 Å": 0.04, "11 Å": 0.03, "14 Å": 0.02, "17 Å": 0.01}}, "r²SCAN": {"oxide_edges_nearest_the_defect_in_the_clean_stack_eV": {"valence": -3.29, "conduction": 3.07}, "those_edges_as_the_layer_of_defects_shifts_them_eV": {"valence": -3.25, "conduction": 3.11}, "peaks_that_it_adds_in_that_gap": "none found", "bader_electrons_gained_by_the_electrode": -0.91, "bader_charges": {"N186": -0.92, "Ru62": 0.27, "Ru65": 0.26, "Ru61": 0.25}, "their_changes_from_the_clean_stack": {"Ru62": 0.31, "Ru65": 0.3, "Ru61": 0.3}, "spin_on_the_near_atoms_muB": 0.0, "shift_of_the_oxide's_bands_eV_by_distance_from_that_interface": {"5 Å": 0.04, "8 Å": 0.04, "11 Å": 0.03, "14 Å": 0.02, "17 Å": 0.01}}, "PBEsol": {"oxide_edges_nearest_the_defect_in_the_clean_stack_eV": {"valence": -2.84, "conduction": 2.79}, "those_edges_as_the_layer_of_defects_shifts_them_eV": {"valence": -2.81, "conduction": 2.82}, "peaks_that_it_adds_in_that_gap": [{"eV": 2.43, "state": "empty", "states_on_the_near_atoms": 0.4, "mostly_on": ["N186"]}], "bader_electrons_gained_by_the_electrode": -0.84, "bader_charges": {"N186": -0.87, "Ru62": 0.25, "Ru65": 0.25, "Ru61": 0.24}, "their_changes_from_the_clean_stack": {"Ru62": 0.29, "Ru65": 0.29, "Ru61": 0.29}, "spin_on_the_near_atoms_muB": 0.0, "shift_of_the_oxide's_bands_eV_by_distance_from_that_interface": {"5 Å": 0.03, "8 Å": 0.02, "11 Å": 0.02, "14 Å": 0.01, "17 Å": 0.01}}}, "run_times": ["survey of an interstitial's places with the learned potential PET-MAD (186 atoms): 73 s on 16 vCPUs (Intel Xeon).", "search of the defect's forms with the learned potential PET-MAD (186 atoms): 282 s on 16 vCPUs (AMD EPYC).", "relaxation with r²SCAN, 9 runs (185 to 186 atoms): 131 to 330 s each on 16 vCPUs (AMD EPYC, Intel Xeon).", "single point with r²SCAN, 4 runs (185 to 186 atoms): 195 to 2,044 s each on 16 vCPUs (AMD EPYC, Intel Xeon).", "relaxations with a learned potential, and not DFT (186 atoms): 10 s on one shared H100.", "single point with HSE06, 2 runs (185 to 186 atoms): 42 to 1,002 s each on one H200.", "single point with HSE06 (185 atoms): 47 s on one H100.", "single point with LAK, 2 runs (185 to 186 atoms): 747 to 1,415 s each on 16 vCPUs (AMD EPYC, Intel Xeon).", "single point with PBEsol, 2 runs (185 to 186 atoms): 274 to 610 s each on 16 vCPUs (AMD EPYC)."]}